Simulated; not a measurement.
{"formula": "Nb4C2SbS", "space_group": "P-6m2", "property": "plasma frequency and Fermi velocity", "method": {"name": "r²SCAN", "program": "The DFT code and BoltzTraP2 26.3.1", "known_error": "In our tests on 28 metals, its plasma frequencies missed the measured ones by 13% in the median and were mostly too high, most of all in the magnets Fe and FeSn, at 1.7 and 2.6 times the measured."}, "notes": ["BoltzTraP2 interpolated the bands from 176 irreducible k-points. The sums over the Fermi surface are at 300 K, without spin–orbit coupling. The plasma frequency is Drude's, unscreened. All electrons are taken to have one mean free path λ, which isn't calculated. Correlations that make electrons heavier are left out."], "structure": {"cell": {"a": 3.343, "c": 12.269}, "sites": [["Nb", "2g", 0, 0, 0.357], ["Nb", "2h", "1/3", "2/3", 0.1788], ["C", "2i", "2/3", "1/3", 0.2652], ["Sb", "1a", 0, 0, 0], ["S", "1d", "1/3", "2/3", 0.5]], "relaxed_in": "r²SCAN", "starting_structure": "a calculated one from the Open Quantum Materials Database"}, "values": {"plasma_frequency_eV": 4.57, "rms_fermi_velocity_1e5_m_per_s": 5.2, "resistivity_times_mean_free_path_1e-16_ohm_m2": 13.2, "lowest_plasma_frequency_eV": 3.79, "highest_plasma_frequency_eV": 4.92, "resistivity_times_mean_free_path_along_best_axis_1e-16_ohm_m2": 12.0, "resistivity_times_mean_free_path_along_worst_axis_1e-16_ohm_m2": 16.5}, "ground_state": {"method": "r²SCAN", "program": "dft", "energy_above_hull_meV_per_atom": 39, "magnetic_order": "none"}, "notes_on_the_results": {"notes": ["The plasma frequency is 4.92 eV in the ab plane and 3.79 along c, with a root mean square of 4.57. On their own k-mesh, these sums have 0.44 states per eV and atom at the Fermi level.", "The resistivity times λ is 12.0 × 10⁻¹⁶ Ω m² in the ab plane and 16.5 along c, with a harmonic mean of 13.2."]}, "run_times": {"this_property": ["r²SCAN single point with band energies, 2 runs (8 atoms, 576 k-points): 21 s (bands at 72 k-points) and 25 s (bands at 176 k-points) on 4 vCPUs (AMD EPYC).", "r²SCAN single point with band energies (8 atoms, 576 k-points, bands at 320 k-points): 15 s on 16 vCPUs (AMD EPYC).", "BoltzTraP2, band interpolation and Boltzmann transport, 2 runs (8 atoms, 6 bands): 6 s (176 irreducible k-points) and 7 s (72 irreducible k-points) on 4 vCPUs (AMD EPYC).", "Together these used 7.9 vCPU-minutes."]}}